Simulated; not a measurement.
{"formula": "Nb2RhTe4", "space_group": "C2/m", "property": "relaxed structure and formation energy", "method": {"name": "r²SCAN", "program": "dft", "known_error": "On compounds other than oxides and halides in our tests, it missed measured formation enthalpies by 0.06 eV per atom and volumes by 1.6% on average. Its competing phases and elements may have used any of our builds. Put on one zero, their energies agreed within 0.13 meV per atom in nine of ten, but about one magnetic run in fifty ended in another state."}, "notes": ["A learned potential took the relaxation's first steps, and DFT finished it. No distortion of lower symmetry was looked for, except any that an order of spins or orbitals brings, so the crystal may be unstable against one.", "The values with spin–orbit coupling rest on a further run, with no atom moved. All the others leave it out.", "The hull is built from a list of measured and predicted phases of these elements, in the same method. Most of those were relaxed by a learned potential and then loosely by DFT, which in a few left the potential's cell as it was.", "In our tests the cohesive energies of 22 transition metals missed by 0.4 eV per atom on average, and a compound carries its elements' errors in proportion.", "The states at the Fermi level are averaged over about 0.1 eV.", "A label such as Te1 counts that element's sites, in the structure's order.", "The formation energy is relative to fcc Rh, bcc Nb and trigonal Te.", "Our list of phases has no other structure of this formula, so none was compared."], "values": {"formation_energy_eV_per_atom": -0.486, "energy_above_hull_meV_per_atom": 60, "cohesive_energy_eV_per_atom": 4.4, "band_gap_eV": 0.0, "states_at_fermi_level_per_eV_per_atom": 0.45, "unenhanced_sommerfeld_coefficient_mJ_per_K2_per_mol_of_atoms": 1.06, "density_g_per_cm3": 8.13, "volume_Å3_per_atom": 23.33, "magnetic_order": "none", "formation_energy_with_spin_orbit_eV_per_atom": -0.478, "band_gap_with_spin_orbit_eV": 0.0, "states_at_fermi_level_with_spin_orbit_per_eV_per_atom": 0.45, "dimensions_of_bonding": 3, "is_polar": false, "nearest_neighbours_Å": {"Rh–Te": 2.68, "Nb–Te": 2.73}, "neighbours": {"Rh": "6 Te (2 at 2.68 and 4 at 2.76 Å) and 2 Nb at 3.36 Å [RhTe₆ octahedron, angles 85 to 95°]", "Nb": "6 Te at 2.73 to 3.05 Å, 2 Nb at 3.09 Å and 1 Rh at 3.36 Å [NbTe₆ octahedron, uneven bonds, angles 75 to 111°]", "Te1": "1 Rh at 2.68 Å, 3 Nb (1 at 2.73 and 2 at 2.74 Å) and 1 Te at 3.21 Å", "Te2": "2 Rh at 2.76 Å and 3 Nb (2 at 2.91 and 1 at 3.05 Å)"}, "shortest_distances_of_other_pairs_Å": {"Rh–Rh": 3.74}, "lowest_mixture_of_other_formulas": [{"formula": "NbTe2", "space_group": "P6_3/mmc", "share_of_atoms": 0.643, "formation_energy_eV_per_atom": -0.546, "structure_is_by_analogy": true}, {"formula": "NbRhTe4", "space_group": "Pmn2_1", "share_of_atoms": 0.214, "formation_energy_eV_per_atom": -0.523, "structure_is_by_analogy": true}, {"formula": "NbRh3", "space_group": "P6_3/mmc", "share_of_atoms": 0.143, "formation_energy_eV_per_atom": -0.582, "structure_is_from": "the Materials Project"}], "energy_above_that_mixture_meV_per_atom": 60}, "structure": {"cell": {"a": 14.317, "b": 3.742, "c": 6.79, "beta": 116.13}, "sites": [["Rh", "2a", 0, 0, 0], ["Nb", "4i", 0.2573, 0, 0.3258], ["Te", "4i", 0.0962, 0, 0.439], ["Te", "4i", 0.3633, 0, 0.0231]], "relaxed_in": "r²SCAN", "before_relaxation": {"source": "a calculated one from the Alexandria database", "space_group": "C2/m", "cell": {"a": 14.334, "b": 3.727, "c": 6.823, "beta": 115.93}, "sites": [["Rh", "2a", 0, 0, 0], ["Nb", "4i", 0.2571, 0, 0.3227], ["Te", "4i", 0.0956, 0, 0.4383], ["Te", "4i", 0.3619, 0, 0.0252]]}}, "notes_on_the_results": {"notes": ["Through its 6 Te, Rh shares faces with 2 Nb, edges with 2 Rh, and corners with 12 Nb. Through its 6 Te, Nb shares a face with 1 Rh, edges with 6 Nb, and corners with 6 Rh.", "The NbTe₂ in the mixture lies 8 meV per atom below a measured form, which is in space group C2/m (COD 2310357).", "No lower state came from starting with parallel or opposed spins."]}, "run_times": {"relaxation_and_ground_state": ["The learned potential PET-MAD, first guess at the structure, which DFT may not use (7 atoms): 9 s on 4 vCPUs (AMD EPYC).", "r²SCAN single point, 8 runs (7 atoms): from 9 s (192 k-points, light settings) to 24 s (192 k-points, spin-polarised, light settings) on 4 vCPUs (AMD EPYC), summing to 1.9 min.", "r²SCAN single point, 5 runs: from 10 s (7 atoms, 648 k-points) to 23 s (14 atoms, 120 k-points, spin-polarised, light settings) on 16 vCPUs (AMD EPYC), summing to 80 s.", "r²SCAN relaxation (7 atoms, 240 k-points, 7 steps): 16 s on 16 vCPUs (AMD EPYC).", "r²SCAN single point with band energies (7 atoms, 288 k-points, bands at 372 k-points): 11 s on 16 vCPUs (AMD EPYC).", "r²SCAN single point with density of states (7 atoms, 135 k-points, 1,080-point k-mesh for the density of states): 12 s on 16 vCPUs (AMD EPYC).", "r²SCAN+SOC single point with density of states (7 atoms, 135 k-points, 1,080-point k-mesh for the density of states): 28 s on 16 vCPUs (AMD EPYC).", "Together these used 48 vCPU-minutes."]}}